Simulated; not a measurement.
{"formula": "La2Ru", "space_group": "Pnma", "property": "plasma frequency and Fermi velocity", "method": {"name": "r²SCAN", "program": "The DFT code and BoltzTraP2 26.3.1", "known_error": "In our tests on 28 metals, its plasma frequencies missed the measured ones by 13% in the median and were mostly too high, most of all in the magnets Fe and FeSn, at 1.7 and 2.6 times the measured."}, "notes": ["BoltzTraP2 interpolated the bands from 660 irreducible k-points. The sums over the Fermi surface are at 300 K, without spin–orbit coupling. The plasma frequency is Drude's, unscreened. All electrons are taken to have one mean free path λ, which isn't calculated. Correlations that make electrons heavier are left out."], "caution": "The crystal's structure or ground state is in some doubt; see the notes after the results.", "values": {"plasma_frequency_eV": 1.9, "rms_fermi_velocity_1e5_m_per_s": 3.12, "resistivity_times_mean_free_path_1e-16_ohm_m2": 46.5, "lowest_plasma_frequency_eV": 1.59, "highest_plasma_frequency_eV": 2.21, "resistivity_times_mean_free_path_along_best_axis_1e-16_ohm_m2": 35.8, "resistivity_times_mean_free_path_along_worst_axis_1e-16_ohm_m2": 61.8}, "structure": {"cell": {"a": 13.467, "b": 4.231, "c": 6.746}, "sites": [["La", "4c", 0.0142, 0.25, 0.2373], ["La", "4c", 0.2415, 0.25, 0.9066], ["Ru", "4c", 0.3647, 0.25, 0.593]], "relaxed_in": "r²SCAN", "starting_structure": "a calculated one from the Alexandria database"}, "ground_state": {"method": "r²SCAN", "program": "dft", "energy_above_hull_meV_per_atom": 37, "magnetic_order": "none"}, "notes_on_the_results": {"notes": ["The plasma frequency is 2.21 eV along b, 1.84 along a and 1.59 along c, with a root mean square of 1.90. On their own k-mesh, these sums have 0.45 states per eV and atom at the Fermi level.", "The resistivity times λ is 35.8 × 10⁻¹⁶ Ω m² along b, 49.0 along a and 61.8 along c, with a harmonic mean of 46.5.", "The remaining notes are on the crystal's structure and ground state.", "The crystal's relaxation moved far from the starting structure.", "The crystal lies 37 meV per atom above another structure of this formula, one from OQMD in space group Pnma too but with its atoms arranged differently."]}, "run_times": {"this_property": ["r²SCAN single point with band energies, 7 runs (12 atoms, 112 k-points): from 13 s (bands at 255 k-points) to 80 s (bands at 320 k-points) on 16 vCPUs, summing to 3.9 min.", "BoltzTraP2, band interpolation and Boltzmann transport, 4 runs (12 atoms, 8 bands): from 2 s (50 irreducible k-points) to 5 s (660 irreducible k-points) on 4 vCPUs (AMD EPYC), summing to 12 s.", "Together these used 63 vCPU-minutes."]}}